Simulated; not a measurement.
{"material": "Pd(001) on Ga₂O₃(100) (β-gallia structure)", "family": "metal films on oxides and halides", "design": {"metal": "Pd(001)", "substrate": "Ga2O3(100)"}, "interface": "Pd(001) on Ga₂O₃(100) (β-gallia structure)", "metal_structure": "fcc", "model": "A clean film on a clean face, at 0 K. It is strained to a common cell with at least six of its atoms to a layer, and never to a smaller one or a multiple of that, even where the two lattices match, so it usually meets the face at many different sites. The work of adhesion is the work to part them, or twice the metal's surface energy if that is less. The contact angle follows from it by the Young–Dupré equation.", "method": "r²SCAN+rVV10 with PAW at 450 eV, in the DFT code. The learned potential PET-MAD searched for the face's reconstruction and the film's placing, and DFT relaxed the lowest that it found, with the ceramic's lower half held and the film's outer layers rigid. There is no dipole correction. Each material's crystal and surface energy, and an insulator's band edges, were calculated once beforehand, and aren't among this design's timed runs.", "check_against_measurements": {"summary": "The work of adhesion was compared with published wetting, mostly read at second hand (Harding 1970, Ogino 1973, Li 1992, Gladkikh 2015, and others). Nearly all is of liquid drops, whose works were divided by 0.78, the median ratio of the liquids' measured tensions to the calculated surface energies. On 46 pairs, changes were 0.73 J/m² off, against 0.84 for predicting none, but changes of substrate alone were no better than predicting none, and Fe, Co and Ni on silica came out about 1 J/m² too low. So the least change is supported only for a change of metal. A single contact angle, fitted to all pairs, does better, at 0.60. Pairs that reacted in the laboratory were left out, though some are allowed here, such as Ti on MgO. The angle was not scored, and the height and the barrier are unchecked. Three pairs that were found later, on Y₂O₃ and BaTiO₃, were missed by 0.4 to 0.6 J/m², and leave those figures nearly as they are. Only 16 of the listed crystals were compared, so the rest are unchecked, as are films of Sb, Bi and compounds.", "properties": {"work of adhesion": {"bar": "missed, with an error in a change of 0.73 J/m² where at most 0.45 was allowed, and 73% of signs right where 80% were needed", "least_change_taken_as_resolved": "0.8 J/m²"}}, "failed": {"a work of adhesion's change between two substrates": "an error in a change of 0.68 J/m², against a bar of 0.45 and 0.60 for predicting no change"}}, "warnings": ["A barrier below about 1 eV may be no barrier at all, since r²SCAN's Fermi level stops near its own conduction edge, which lies up to 0.8 eV below HSE06's."], "work_of_adhesion_J_per_m2": 1.04, "work_to_part_J_per_m2": 1.04, "work_to_part_before_sides_relax_J_per_m2": 1.21, "work_to_part_by_PET_MAD_J_per_m2": 0.69, "given_back_as_sides_relax_J_per_m2": {"film": 0.03, "ceramic": 0.13}, "contact_angle_degrees": 120, "metal_surface_energy_J_per_m2": 2.1, "ceramic_surface_energy_mean_of_both_faces_J_per_m2": 0.88, "first_layer_above_highest_ceramic_atom_angstrom": 2.26, "first_layer_to_nearest_ceramic_atom": {"Pd–O": {"least_angstrom": 2.32, "mean_angstrom": 2.6, "film_atoms": 9, "film_atoms_near_the_least": 5, "near_means_within_angstrom": 0.35}, "Pd–Ga": {"least_angstrom": 2.5, "mean_angstrom": 3.01, "film_atoms": 9, "film_atoms_near_the_least": 3, "near_means_within_angstrom": 0.35}}, "in_the_top_angstrom_of_a_cell_of_the_bare_face": "2 O and 2 Ga", "area_angstrom2": 70.3, "film_principal_strains": [0.0389, -0.0074], "angle_as_laid_between_film_shortest_in_plane_bond_and_face_shortest_repeat_degrees": 43.7, "k_mesh": [3, 3, 1], "electron_barrier_with_HSE06_edges_eV": 0.91, "ceramic_HSE06_gap_on_its_mesh_eV": 4.26, "barrier_range_over_the_middle_atoms_eV": 0.54, "barrier_definition": "The bulk's HSE06 conduction edge, lined up on the electrostatic potential at the slab's middle atoms, less the slab's r²SCAN+rVV10 Fermi level. The range is the span of those atoms' line-ups. That span is between single sites of a thin, relaxed slab, and isn't the mean's error. In 173 test designs the innermost atoms alone moved the mean by at most about 0.25 eV.", "bulk_HSE06_and_r2SCAN_edges_seconds_on_16_CPUs": 66, "crystals": ["Ga₂O₃ is indexed in C2/m, with a = 12.210 Å, b = 3.032 Å, c = 5.794 Å, β = 103.8°, as DFT relaxed it."], "structure_relaxed_by_PET_MAD": {"cell_angstrom": [[6.065, 5.794, 0.0], [-6.065, 5.794, 0.0], [0.0, 0.0, 29.146]], "elements": ["O", "O", "O", "O", "O", "O", "O", "O", "Ga", "Ga", "Ga", "Ga", "Ga", "Ga", "Ga", "Ga", "O", "O", "O", "O", "O", "O", "O", "O", "Ga", "Ga", "Ga", "Ga", "Ga", "Ga", "Ga", "Ga", "O", "O", "O", "O", "O", "O", "O", "O", "O", "O", "O", "O", "O", "O", "O", "O", "Ga", "Ga", "Ga", "Ga", "Ga", "Ga", "Ga", "Ga", "O", "O", "O", "O", "O", "O", "O", "O", "Ga", "Ga", "Ga", "Ga", "Ga", "Ga", "Ga", "Ga", "O", "O", "O", "O", "O", "O", "O", "O", "Pd", "Pd", "Pd", "Pd", "Pd", "Pd", "Pd", "Pd", "Pd", "Pd", "Pd", "Pd", "Pd", "Pd", "Pd", "Pd", "Pd", "Pd", "Pd", "Pd", "Pd", "Pd", "Pd", "Pd", "Pd", "Pd", "Pd", "Pd", "Pd", "Pd", "Pd", "Pd", "Pd", "Pd", "Pd", "Pd"], "positions_angstrom": [[3.031, 5.622, 5.5], [-0.001, 5.622, 5.5], [-0.001, 11.416, 5.5], [-3.034, 5.622, 5.5], [3.034, 3.113, 5.521], [0.002, 3.113, 5.521], [0.002, 8.907, 5.521], [-3.031, 3.113, 5.521], [4.548, 4.37, 5.765], [1.515, 4.37, 5.765], [-4.549, 4.37, 5.765], [-1.517, 4.37, 5.765], [-3.031, 7.26, 6.404], [0.001, 1.465, 6.404], [0.001, 7.26, 6.404], [3.033, 7.26, 6.404], [-1.515, 7.25, 7.475], [1.517, 1.456, 7.475], [1.517, 7.25, 7.475], [-1.515, 1.456, 7.475], [4.549, 4.403, 7.658], [1.517, 4.403, 7.658], [-4.548, 4.403, 7.658], [-1.515, 4.403, 7.658], [3.033, 4.366, 8.669], [0.001, 4.366, 8.669], [0.001, 10.16, 8.669], [-3.032, 4.366, 8.669], [-1.516, 7.35, 9.451], [1.516, 1.556, 9.451], [1.516, 7.35, 9.451], [-1.516, 1.556, 9.451], [-3.032, 8.558, 9.529], [0.0, 2.764, 9.529], [-0.0, 8.558, 9.529], [3.032, 8.558, 9.529], [-3.032, 5.952, 9.618], [-0.0, 0.158, 9.618], [-0.0, 5.952, 9.618], [3.032, 5.952, 9.618], [-1.511, 7.114, 11.466], [-4.554, 7.117, 11.467], [1.522, 7.132, 11.479], [4.545, 7.136, 11.483], [4.554, 4.542, 11.549], [1.509, 4.538, 11.549], [-4.542, 4.521, 11.563], [-1.521, 4.517, 11.569], [3.031, 5.746, 11.613], [-0.006, 5.736, 11.616], [0.006, 11.533, 11.616], [-3.032, 5.73, 11.617], [-1.498, 8.719, 12.386], [1.492, 2.924, 12.394], [1.538, 8.715, 12.445], [-1.53, 2.92, 12.459], [-3.033, 8.684, 13.396], [0.002, 2.897, 13.49], [0.002, 8.688, 13.464], [3.031, 8.694, 13.55], [-3.031, 5.813, 13.589], [0.01, 0.055, 13.583], [-0.005, 5.837, 13.584], [3.032, 5.876, 13.577], [-1.517, 5.83, 14.622], [-4.544, 5.832, 14.623], [1.516, 5.822, 14.607], [4.551, 5.821, 14.603], [3.037, 2.926, 15.283], [0.033, 2.922, 15.407], [-0.032, 8.717, 15.374], [-3.041, 2.911, 15.479], [-1.549, 9.994, 15.498], [1.563, 4.209, 15.524], [1.47, 10.018, 15.588], [-1.487, 4.223, 15.593], [-1.553, 7.44, 15.55], [1.571, 1.64, 15.567], [1.461, 7.406, 15.609], [-1.48, 1.608, 15.613], [4.898, 10.575, 17.801], [6.861, 8.604, 17.923], [2.898, 12.516, 17.876], [2.931, 8.627, 18.007], [4.874, 6.662, 17.797], [0.936, 10.551, 17.795], [7.03, 12.468, 17.81], [8.966, 10.457, 17.837], [5.006, 14.389, 17.882], [4.946, 12.45, 19.76], [6.947, 10.565, 19.761], [8.975, 8.606, 19.816], [2.913, 10.578, 19.814], [4.938, 8.608, 19.821], [6.936, 6.643, 19.771], [0.884, 8.609, 19.812], [2.918, 6.634, 19.807], [4.939, 4.756, 19.736], [4.932, 10.536, 21.7], [6.954, 8.605, 21.7], [2.911, 12.468, 21.7], [2.911, 8.605, 21.7], [4.932, 6.674, 21.7], [0.889, 10.536, 21.7], [6.954, 12.468, 21.7], [8.975, 10.536, 21.7], [4.932, 14.399, 21.7], [4.932, 12.468, 23.646], [6.954, 10.536, 23.646], [8.975, 8.605, 23.646], [2.911, 10.536, 23.646], [4.932, 8.605, 23.646], [6.954, 6.674, 23.646], [0.889, 8.605, 23.646], [2.911, 6.674, 23.646], [4.932, 4.742, 23.646]]}, "structure_relaxed_by_DFT": {"cell_angstrom": [[6.065, 5.794, 0.0], [-6.065, 5.794, 0.0], [0.0, 0.0, 29.146]], "elements": ["O", "O", "O", "O", "O", "O", "O", "O", "Ga", "Ga", "Ga", "Ga", "Ga", "Ga", "Ga", "Ga", "O", "O", "O", "O", "O", "O", "O", "O", "Ga", "Ga", "Ga", "Ga", "Ga", "Ga", "Ga", "Ga", "O", "O", "O", "O", "O", "O", "O", "O", "O", "O", "O", "O", "O", "O", "O", "O", "Ga", "Ga", "Ga", "Ga", "Ga", "Ga", "Ga", "Ga", "O", "O", "O", "O", "O", "O", "O", "O", "Ga", "Ga", "Ga", "Ga", "Ga", "Ga", "Ga", "Ga", "O", "O", "O", "O", "O", "O", "O", "O", "Pd", "Pd", "Pd", "Pd", "Pd", "Pd", "Pd", "Pd", "Pd", "Pd", "Pd", "Pd", "Pd", "Pd", "Pd", "Pd", "Pd", "Pd", "Pd", "Pd", "Pd", "Pd", "Pd", "Pd", "Pd", "Pd", "Pd", "Pd", "Pd", "Pd", "Pd", "Pd", "Pd", "Pd", "Pd", "Pd"], "positions_angstrom": [[3.031, 5.622, 5.5], [-0.001, 5.622, 5.5], [-0.001, 11.416, 5.5], [-3.034, 5.622, 5.5], [3.034, 3.113, 5.521], [0.002, 3.113, 5.521], [0.002, 8.907, 5.521], [-3.031, 3.113, 5.521], [4.548, 4.37, 5.765], [1.515, 4.37, 5.765], [-4.549, 4.37, 5.765], [-1.517, 4.37, 5.765], [-3.031, 7.26, 6.404], [0.001, 1.465, 6.404], [0.001, 7.26, 6.404], [3.033, 7.26, 6.404], [-1.515, 7.25, 7.475], [1.517, 1.456, 7.475], [1.517, 7.25, 7.475], [-1.515, 1.456, 7.475], [4.549, 4.403, 7.658], [1.517, 4.403, 7.658], [-4.548, 4.403, 7.658], [-1.515, 4.403, 7.658], [3.033, 4.366, 8.669], [0.001, 4.366, 8.669], [0.001, 10.16, 8.669], [-3.032, 4.366, 8.669], [-1.516, 7.35, 9.451], [1.516, 1.556, 9.451], [1.516, 7.35, 9.451], [-1.516, 1.556, 9.451], [-3.032, 8.558, 9.529], [0.0, 2.764, 9.529], [0.0, 8.558, 9.529], [3.032, 8.558, 9.529], [-3.032, 5.952, 9.618], [0.0, 0.158, 9.618], [0.0, 5.952, 9.618], [3.032, 5.952, 9.618], [-1.513, 7.116, 11.446], [-4.558, 7.118, 11.446], [1.518, 7.133, 11.456], [4.543, 7.135, 11.459], [4.55, 4.535, 11.519], [1.505, 4.532, 11.519], [-4.548, 4.516, 11.534], [-1.523, 4.514, 11.538], [3.028, 5.739, 11.613], [-0.008, 5.732, 11.615], [0.002, 11.528, 11.615], [-3.035, 5.725, 11.616], [-1.5, 8.72, 12.387], [1.486, 2.926, 12.391], [1.525, 8.716, 12.44], [-1.532, 2.922, 12.448], [-3.039, 8.685, 13.373], [-0.005, 2.897, 13.467], [-0.003, 8.69, 13.451], [3.026, 8.695, 13.509], [-3.039, 5.815, 13.553], [0.0, 0.053, 13.55], [-0.011, 5.839, 13.551], [3.024, 5.872, 13.544], [-1.524, 5.829, 14.592], [-4.553, 5.83, 14.594], [1.508, 5.826, 14.583], [4.543, 5.825, 14.578], [3.028, 2.927, 15.271], [0.024, 2.922, 15.406], [-0.038, 8.718, 15.387], [-3.044, 2.916, 15.452], [-1.56, 9.993, 15.442], [1.556, 4.204, 15.461], [1.471, 10.014, 15.527], [-1.498, 4.219, 15.527], [-1.568, 7.441, 15.492], [1.565, 1.643, 15.506], [1.462, 7.414, 15.552], [-1.492, 1.617, 15.551], [4.923, 10.552, 17.752], [6.893, 8.602, 17.857], [2.917, 12.479, 17.841], [2.931, 8.623, 17.952], [4.902, 6.666, 17.754], [0.928, 10.549, 17.756], [7.014, 12.455, 17.767], [8.984, 10.485, 17.811], [5.017, 14.391, 17.826], [4.96, 12.448, 19.698], [6.949, 10.558, 19.697], [8.988, 8.604, 19.732], [2.924, 10.574, 19.745], [4.95, 8.609, 19.741], [6.941, 6.648, 19.706], [0.89, 8.608, 19.737], [2.926, 6.637, 19.738], [4.955, 4.756, 19.682], [4.941, 10.537, 21.596], [6.962, 8.606, 21.596], [2.919, 12.468, 21.596], [2.919, 8.606, 21.596], [4.941, 6.674, 21.596], [0.898, 10.537, 21.596], [6.962, 12.468, 21.596], [8.984, 10.537, 21.596], [4.941, 14.4, 21.596], [4.941, 12.468, 23.542], [6.962, 10.537, 23.542], [8.984, 8.606, 23.542], [2.919, 10.537, 23.542], [4.941, 8.606, 23.542], [6.962, 6.674, 23.542], [0.898, 8.606, 23.542], [2.919, 6.674, 23.542], [4.941, 4.743, 23.542]]}, "run_times": ["search of a film's placings with PET-MAD (116 atoms): 96 s on 16 vCPUs (AMD EPYC).", "r²SCAN+rVV10 relaxation of a slab, 5 runs (36 to 116 atoms): 44 to 253 s each on 16 vCPUs (AMD EPYC, Intel Xeon).", "r²SCAN+rVV10 levels of a slab (116 atoms): 83 s on 16 vCPUs (AMD EPYC)."]}